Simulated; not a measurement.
{"formula": "La6Au5Ge", "space_group": "Immm", "property": "optical response and colour of a metal", "method": {"name": "r²SCAN", "program": "dft", "known_error": "In our tests on 21 metals, its reflectance near 633 nm missed the measured one by 4 percentage points in the median, but by 19 to 28 in copper, TiN and AuAl₂, and in an earlier test by 38 in VN."}, "notes": ["The spectrum is that of independent particles, without local fields or spin–orbit coupling. The free electrons' damping isn't calculated, but taken as 0.1 eV. The transitions between bands are smeared by 0.1 eV, and their lifetimes, which would smooth peaks and dips, are left out.", "A reflectance is a flat surface's at normal incidence, and the colour is that of its mirror reflection in daylight. They and ε are means over polarisations. The film is free-standing and has that mean ε, and the sunlight is AM1.5G. The sphere is far smaller than the wavelength, and a value for a range is a mean over photon energy.", "r²SCAN puts the filled d bands of Au too high, so any transitions from them begin too low, in a true metal by some tenths of an eV. r²SCAN misplaces the f levels of La, so the transitions from or to them are unreliable.", "The lowest plasmon is taken as the first energy at which ε₁ rises through zero with an ε₂ under 2, or under 5 if that zero is sharp. The strongest peak of energy loss can lie far higher. Over 8 eV ε₁ often grazes zero, so the plasmon can be many eV wide, and another zero could have counted. Its energy hasn't been tested against measurement."], "structure": {"cell": {"a": 5.264, "b": 7.549, "c": 16.198}, "sites": [["La", "4g", 0, 0.2557, 0], ["La", "8l", 0, 0.2459, 0.3365], ["Au", "2b", 0, 0.5, 0.5], ["Au", "4i", 0, 0, 0.1672], ["Au", "4j", 0.5, 0, 0.3195], ["Ge", "2c", 0.5, 0.5, 0]], "relaxed_in": "r²SCAN", "starting_structure": "a calculated one from the Alexandria database"}, "values": {"unscreened_plasma_energy_of_free_electrons_eV": 3.01, "least_unscreened_plasma_energy_over_polarisations_eV": 2.93, "polarisation_of_plasmon_and_onset": "none, as they are those of the mean ε", "lowest_plasmon_eV": 12.04, "interband_onset_eV": null, "reflectance_percent": {"450 nm": 47, "550 nm": 55, "633 nm": 61, "650 nm": 62}, "permittivity_at_633_nm": {"ε1": -7.7, "ε2": 14}, "interband_ε2": {"0.5 eV": 94, "0.75 eV": 54, "1 eV": 33, "1.25 eV": 27, "1.5 eV": 23, "2 eV": 13, "3 eV": 6.8, "5 eV": 8.4}, "plasmonic_quality_−ε1/ε2_at_633_nm": 0.56, "colour_CIELAB": {"L*": 79, "a*": 2, "b*": 9, "C*": 9}, "sunlight_absorbed_by_an_opaque_piece_percent": 39, "daylight_through_a_10_nm_film_percent": 36, "width_of_hyperbolic_range_eV": 0.0, "absorption_of_a_small_sphere_in_water_um2_per_um3": {"400 to 700 nm": 27, "700 to 1350 nm": 5.5}, "mean_interband_ε2_from_800_to_2500_nm": 41}, "ground_state": {"method": "r²SCAN", "program": "dft", "energy_above_hull_meV_per_atom": 75, "magnetic_order": "none"}, "notes_on_the_results": {"notes": ["The free electrons' plasma energy is 3.01 eV (3.1 along a, 3.0 along b and 2.9 along c). The mean ε₁ first rises through zero at 3.25 eV, but with an ε₂ of 5.6 that is too damped to count as a plasmon. The lowest zero that is sharp, or has little loss, is the plasmon at 12.04 eV.", "Up to 8 eV, the mean ε₂ of the transitions between bands has a local peak of 8.8 at 5.2 eV. It is already over 1 at 0.3 eV, the lowest energy that is looked at, so no onset is given. A clear window, in which it stays under 1 just above the plasmon, is looked for only where the plasmon lies under 5 eV.", "At 633 nm, depending on the polarisation, it reflects 63% along a, 63% along b and 58% along c, a contrast of 5 points.", "Between 0.5 and 5 eV, a small sphere of it in water absorbs with its most prominent peak at 3.12 eV, where its cross-section for each volume is 48 μm² per μm³ and ε is −1.1 + 5.4i for the polarisation that absorbs most. The sphere's plasmon needs ε₁ near −3.5 and a small ε₂.", "From 5.16 eV to 5.34 eV, ε₁ is negative for one polarisation and positive for another, and that is the widest of several such stretches. But to count as hyperbolic it has to be larger in size than ε₂ in both, and no such range is 0.05 eV wide. Within that stretch it comes nearest at 5.24 eV, where ε is 0.30 + 9.0i along a, 1.0 + 8.6i along b and −0.24 + 8.2i along c."]}, "run_times": {"this_property": ["r²SCAN single point with independent-particle optics (12 atoms, 192 k-points, 96-point k-mesh for the optics, 249 bands, k·p interpolation between the k-points): 5.7 min on 4 vCPUs (Intel Xeon)."]}}